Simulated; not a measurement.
{"formula": "AuRu2O3F6", "space_group": "Cm", "property": "Bader charges", "method": {"name": "r²SCAN, with Bader's analysis of the density", "program": "our DFT code", "known_error": "In our tests on over 100 crystals, our DFT code's and VASP's mean charges of an element differed by 0.01 e in the median, and by about 0.3 e at most, in perchlorates, where our DFT code's match a calculation with all the electrons."}, "notes": ["A Bader charge is not an oxidation state: in a salt it's usually smaller, and in an alloy it also counts how the atoms share the space.", "Our own script averages the atoms' charges, and gives any maximum of the density on a bond between two like atoms of a non-metal or metalloid to those atoms.", "The values leave out spin–orbit coupling.", "The remaining notes are on the crystal's structure and ground state.", "The magnetic orders were compared without spin–orbit coupling, which is strong on Ru, and can change which is lowest.", "r²SCAN can choose the wrong magnetic order, or give one to a crystal that really has none."], "caution": "The crystal's structure or ground state is in some doubt; see the notes after the results.", "structure": {"cell": {"a": 9.005, "b": 5.48, "c": 7.48, "beta": 109.15}, "sites": [["Au", "2a", 0, 0, 0], ["Ru", "2a", 0.3281, 0, 0.6588], ["Ru", "2a", 0.5997, 0, 0.4031], ["O", "2a", 0.4209, 0, 0.473], ["O", "4b", 0.1919, 0.25, 0.5664], ["F", "2a", 0.2821, 0, 0.888], ["F", "2a", 0.7653, 0, 0.303], ["F", "4b", 0.4957, 0.2395, 0.7939], ["F", "4b", 0.4966, 0.2423, 0.205]], "relaxed_in": "r²SCAN", "starting_structure": "a calculated one from the Alexandria database"}, "values": {"mean_charges_e": {"Au": 1.28, "Ru": 2.31, "O": -0.79, "F": -0.59}, "mean_basin_volumes_Å3": {"Au": 22.6, "Ru": 9.8, "O": 13.7, "F": 14.2}}, "ground_state": {"method": "r²SCAN", "program": "our DFT code", "energy_above_hull_meV_per_atom": 56, "magnetic_order": "ferrimagnetic"}, "notes_on_the_results": {"notes": ["The basins leave out 3% of the cell, where the density is under 0.001 electrons per bohr³.", "The remaining notes are on the crystal's structure and ground state.", "The crystal's relaxation began in space group C2/m with 12 atoms in the primitive cell, and didn't keep that symmetry.", "Without a U, the gap in r²SCAN of a compound with moments on an open d shell can be several times too narrow."]}, "run_times": {"this_property": ["Our DFT code, r²SCAN single point with Bader charges (12 atoms, 240 k-points, spin-polarised): 32 s on 16 vCPUs (AMD EPYC)."]}}